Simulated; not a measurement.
{"material": "amorphous SiO₂/largely crystalline HfO₂ with an oxide layer of 50% Dy and 50% Mg", "family": "dipole layers between amorphous silica and largely crystalline hafnia", "design": {"dopant": "Mg", "codopant": "Dy", "share": 50}, "added_cations_1e14_per_cm2": {"Dy": 3.63, "Mg": 3.63}, "method": "Learned potentials made this structure. NEP89 quenched the two films, and PET-MAD relaxed them, and then, with every mass set to 25 u, melted the middle of the stack at 5000 K, held it at 3200 K for 4.5 ps, cooled it to 1400 K in 9 ps and then to 100 K, and relaxed it. r²SCAN in our DFT code at 500 eV (PAW, Γ point, dipole correction) then relaxed it for up to 12 steps, towards 0.12 eV/Å. Atoms tagged 0 stayed where the potentials put them, and those tagged 2 moved as one body. The undoped stacks' and crystalline oxides' values were calculated beforehand in our DFT code, with the same PAW files. A threshold shift is the vacuum step of a blank, which is the same stack with a layer of HfO₂, less this stack's. The learned potential is poor for open 4f shells, so it melted Y in place of Dy, and only the DFT relaxation tells the two apart. There Dy is trivalent, with its 4f electrons held in the core, so their levels are left out of the gap.", "check_against_measurements": "This method missed its check: for six elements, differences between mean shifts were 0.32 V off, where 0.25 was allowed and predicting no change gives 0.44. That supports a large change's direction, and not its size. The other quantities are unchecked. Measured with Dy alone, in other stacks: about −0.25 V from a 1 nm cap, of which an unknown share reached the interface (Van Elshocht et al., Journal of Vacuum Science and Technology B 27, 209, 2009).", "limits": "There is no silicon channel, gate metal or fixed charge, and the layer was put at the interface by hand. The potentials have no explicit long-range electrostatics. PET-MAD's energies favour large dipoles more than r²SCAN's do, so it probably exaggerates differences between layers. The slab's free faces can set its gap. The melt's height is fixed by an assumed volume for each oxide, which the added thickness mostly repeats.", "note": "This is one small glass. Its step scatters from glass to glass by 0.6 to 1.2 V, depending on the layer, so only the mean of many is a prediction. A state's shares are as our DFT code divides it among the atoms, and another division would give other shares.", "caution": "Some of these results are doubtful; see the notes after them.", "zero_of_the_shifts": "The blank only adds HfO₂ to HfO₂, which should shift nothing, yet its vacuum step lies 0.26 ± 0.05 V from that of the stack with no layer, for an unknown cause. So the zero of these shifts is unsure by about that much, and those from the blank were mostly more negative than the measured ones.", "threshold_shift_of_all_cells_V": {"mean": -0.388, "standard_error": 0.078, "cells": 128, "mean_from_the_stack_with_no_layer": -0.124}, "r2SCAN": {"vacuum_step_hafnia_less_silica_eV": -0.901, "slab_gap_eV": 3.961, "highest_filled_state_shares": {"O": 0.94, "Si": 0.0, "Hf": 0.02, "Dy": 0.03, "Mg": 0.01}, "lowest_empty_state_shares": {"O": 0.44, "Si": 0.01, "Hf": 0.4, "Dy": 0.08, "Mg": 0.06}, "threshold_shift_V": -0.739, "largest_force_left_eV_per_angstrom": 0.079, "dopants": {"Dy": {"effective_coordination_number": 4.76, "oxygen_bond_angstrom": 2.24, "share_of_its_oxygens_on_Si": 0.44, "share_of_its_oxygens_on_Hf": 0.5}, "Mg": {"effective_coordination_number": 4.34, "oxygen_bond_angstrom": 2.005, "share_of_its_oxygens_on_Si": 0.47, "share_of_its_oxygens_on_Hf": 0.53}}, "Si_O_Si_bridges": 42, "oxygens_on_one_Si": 12, "O_O_bonds": 0}, "HSE06_on_that_structure": {"vacuum_step_hafnia_less_silica_eV": -1.027, "slab_gap_eV": 4.957}, "structure_from_the_learned_potentials": {"cell_angstrom": [10.5, 10.5, 28.0], "elements": "O O Si O Si O Si O O O O Si O Si O O Si O O O O O O Si O O O O Si O O O Si Si Si O O Si O O Si O Si O O Si Si O O Si O Si Si O Si Si O O O O O O O O O O O Si O O Si Si O O Hf Hf O O O Hf Hf O O O O Hf Hf O Hf O Hf Hf O O O O O O O Hf Hf O O O O O O O O O Hf Hf O O O Hf Hf O O Hf O Hf O O O O Hf O Hf Hf O Hf Hf O O O O O Hf O Hf O O O O O Dy O Mg O O Mg Mg Dy Dy O O Dy O Mg O O", "tags": "000011001110110101010000001100001000010110110011101011110100011001001010111221221112122122212111212211112111122112121222212221112221122212121221111111111111111111", "positions_angstrom": [[2.664, 7.051, 7.234], [5.564, 3.476, 7.705], [6.219, 0.589, 6.735], [2.446, 10.055, 8.645], [4.039, 2.161, 14.039], [6.176, 9.482, 9.495], [6.163, 3.412, 6.204], [1.375, 8.033, 5.201], [6.68, 6.855, 9.786], [2.007, 8.873, 12.267], [8.475, 6.199, 12.433], [8.824, 4.387, 7.022], [2.773, 6.548, 11.643], [5.373, 2.7, 11.211], [7.292, 1.156, 7.847], [9.678, 4.363, 11.244], [5.41, 6.345, 5.711], [4.212, 7.425, 9.399], [6.736, 7.254, 5.402], [0.153, 10.236, 9.871], [0.376, 8.959, 7.452], [8.032, 5.595, 7.702], [9.531, 3.603, 8.263], [0.558, 3.048, 8.285], [3.46, 4.846, 8.283], [6.916, 9.828, 6.0], [2.982, 0.954, 14.261], [5.825, 1.42, 10.295], [0.179, 8.973, 5.854], [4.008, 6.889, 5.017], [3.392, 2.081, 8.305], [5.607, 4.732, 5.387], [0.407, 3.203, 11.287], [7.649, 8.38, 6.192], [3.836, 6.4, 8.161], [9.908, 4.815, 5.882], [5.872, 1.86, 5.738], [9.636, 0.338, 10.96], [5.21, 6.528, 7.31], [9.196, 6.608, 9.718], [9.086, 9.801, 13.82], [7.77, 8.082, 7.803], [1.645, 7.616, 11.292], [6.612, 3.461, 11.869], [9.162, 8.438, 5.555], [3.307, 0.58, 7.683], [7.889, 6.791, 8.748], [9.494, 9.814, 12.226], [10.138, 1.775, 11.575], [0.934, 4.253, 5.776], [0.228, 6.872, 11.767], [4.21, 3.451, 8.569], [6.846, 0.488, 9.428], [4.33, 2.442, 12.469], [1.048, 9.302, 8.887], [5.591, 8.04, 10.119], [0.987, 2.714, 5.155], [4.527, 3.585, 10.157], [1.383, 4.032, 7.306], [1.86, 5.415, 5.143], [4.829, 0.07, 7.431], [1.069, 3.073, 9.805], [8.233, 0.521, 10.234], [2.594, 0.757, 6.228], [7.766, 3.491, 6.223], [1.374, 3.645, 12.442], [0.278, 0.039, 5.347], [2.464, 6.873, 5.614], [5.455, 8.163, 11.705], [0.528, 1.597, 7.536], [9.468, 6.003, 11.169], [1.073, 1.298, 6.006], [5.182, 3.374, 19.361], [2.099, 9.454, 15.615], [10.318, 4.947, 18.32], [2.493, 8.621, 22.562], [1.023, 8.624, 21.169], [7.726, 3.094, 15.096], [8.994, 8.632, 20.962], [2.495, 1.619, 22.562], [6.185, 8.887, 18.066], [7.136, 0.296, 19.022], [0.038, 6.728, 19.312], [1.348, 10.372, 22.983], [8.018, 8.132, 18.361], [2.494, 5.117, 22.56], [10.411, 3.37, 21.447], [10.074, 10.499, 19.234], [7.748, 5.122, 22.546], [3.792, 6.87, 22.932], [5.157, 6.871, 21.457], [5.371, 1.529, 18.55], [3.791, 10.37, 22.937], [8.987, 0.644, 16.846], [2.71, 3.954, 18.446], [5.941, 0.108, 16.823], [8.994, 1.621, 20.964], [1.176, 6.48, 14.44], [1.026, 5.12, 21.164], [5.155, 10.371, 21.459], [0.498, 10.338, 16.611], [5.301, 4.978, 17.119], [4.733, 10.165, 19.282], [0.977, 4.803, 16.757], [3.74, 8.625, 20.976], [8.617, 5.432, 17.399], [1.488, 9.182, 18.201], [5.34, 1.572, 14.833], [7.416, 5.666, 14.903], [6.27, 8.622, 21.163], [5.158, 3.37, 21.456], [9.837, 8.524, 18.852], [9.935, 3.196, 19.13], [6.272, 1.619, 21.17], [7.84, 0.257, 14.119], [10.413, 6.872, 21.445], [3.248, 8.516, 18.936], [9.045, 6.874, 22.915], [6.601, 10.369, 22.981], [7.747, 8.623, 22.548], [8.998, 5.123, 20.962], [4.203, 5.203, 18.773], [1.347, 3.371, 22.983], [9.043, 10.374, 22.925], [3.744, 1.618, 20.976], [10.168, 8.205, 16.799], [2.432, 3.084, 16.746], [1.111, 1.66, 16.819], [7.749, 1.62, 22.552], [10.409, 10.374, 21.449], [3.792, 3.367, 22.932], [4.126, 10.268, 15.692], [8.721, 1.447, 18.777], [6.272, 5.122, 21.162], [6.602, 3.375, 22.978], [1.35, 6.869, 22.978], [6.547, 8.012, 16.285], [9.042, 3.373, 22.918], [7.092, 4.481, 16.517], [3.744, 5.117, 20.976], [7.27, 1.244, 15.728], [1.026, 1.622, 21.167], [6.603, 6.873, 22.976], [4.129, 8.798, 17.185], [4.365, 6.442, 13.92], [3.878, 1.666, 17.195], [7.964, 4.187, 13.204], [4.661, 9.155, 14.232], [8.375, 7.384, 16.414], [2.745, 6.663, 18.276], [1.368, 7.966, 9.742], [10.0, 6.994, 13.625], [3.833, 7.999, 12.73], [2.659, 5.197, 13.393], [1.739, 7.27, 16.363], [3.356, 3.452, 14.828], [7.125, 2.516, 17.573], [6.204, 7.514, 14.172], [10.441, 10.321, 14.569], [1.709, 10.102, 13.72], [5.084, 7.184, 19.253], [8.73, 8.284, 14.306]]}, "structure_after_r2SCAN": {"cell_angstrom": [10.5, 10.5, 28.0], "elements": "O O Si O Si O Si O O O O Si O Si O O Si O O O O O O Si O O O O Si O O O Si Si Si O O Si O O Si O Si O O Si Si O O Si O Si Si O Si Si O O O O O O O O O O O Si O O Si Si O O Hf Hf O O O Hf Hf O O O O Hf Hf O Hf O Hf Hf O O O O O O O Hf Hf O O O O O O O O O Hf Hf O O O Hf Hf O O Hf O Hf O O O O Hf O Hf Hf O Hf Hf O O O O O Hf O Hf O O O O O Dy O Mg O O Mg Mg Dy Dy O O Dy O Mg O O", "tags": "000011001110110101010000001100001000010110110011101011110100011001001010111221221112122122212111212211112111122112121222212221112221122212121221111111111111111111", "positions_angstrom": [[2.664, 7.051, 7.234], [5.564, 3.476, 7.705], [6.219, 0.589, 6.735], [2.446, 10.055, 8.645], [4.106, 1.988, 13.929], [6.17, 9.442, 9.477], [6.163, 3.412, 6.204], [1.375, 8.033, 5.201], [6.666, 6.808, 9.746], [2.05, 8.723, 12.199], [8.503, 6.069, 12.372], [8.824, 4.387, 7.022], [2.811, 6.399, 11.53], [5.395, 2.652, 11.151], [7.292, 1.156, 7.847], [9.689, 4.275, 11.125], [5.41, 6.345, 5.711], [4.204, 7.434, 9.383], [6.736, 7.254, 5.402], [0.161, 10.216, 9.817], [0.376, 8.959, 7.452], [8.032, 5.595, 7.702], [9.531, 3.603, 8.263], [0.558, 3.048, 8.285], [3.46, 4.846, 8.283], [6.916, 9.828, 6.0], [3.048, 0.779, 14.115], [5.804, 1.382, 10.219], [0.179, 8.973, 5.854], [4.008, 6.889, 5.017], [3.392, 2.081, 8.305], [5.607, 4.732, 5.387], [0.389, 3.105, 11.25], [7.649, 8.38, 6.192], [3.836, 6.4, 8.161], [9.908, 4.815, 5.882], [5.872, 1.86, 5.738], [9.626, 0.252, 10.911], [5.21, 6.528, 7.31], [9.2, 6.612, 9.693], [9.132, 9.59, 13.694], [7.77, 8.082, 7.803], [1.686, 7.48, 11.217], [6.652, 3.373, 11.808], [9.162, 8.438, 5.555], [3.307, 0.58, 7.683], [7.891, 6.787, 8.737], [9.536, 9.653, 12.103], [10.088, 1.697, 11.536], [0.934, 4.253, 5.776], [0.278, 6.728, 11.685], [4.21, 3.451, 8.569], [6.841, 0.445, 9.398], [4.34, 2.346, 12.368], [1.068, 9.271, 8.876], [5.598, 8.002, 10.095], [0.987, 2.714, 5.155], [4.553, 3.591, 10.144], [1.383, 4.032, 7.306], [1.86, 5.415, 5.143], [4.829, 0.07, 7.431], [1.096, 3.003, 9.79], [8.213, 0.449, 10.217], [2.594, 0.757, 6.228], [7.766, 3.491, 6.223], [1.31, 3.517, 12.445], [0.278, 0.039, 5.347], [2.464, 6.873, 5.614], [5.498, 8.057, 11.68], [0.528, 1.597, 7.536], [9.482, 5.918, 11.102], [1.073, 1.298, 6.006], [5.258, 3.058, 19.154], [2.149, 9.267, 15.446], [10.474, 4.628, 18.108], [2.62, 8.29, 22.337], [1.15, 8.293, 20.943], [7.844, 2.841, 14.941], [9.12, 8.302, 20.736], [2.622, 1.288, 22.336], [6.284, 8.586, 17.861], [7.23, -0.029, 18.817], [0.149, 6.408, 19.095], [1.474, 10.042, 22.757], [8.102, 7.8, 18.154], [2.621, 4.786, 22.334], [10.538, 3.04, 21.221], [10.17, 10.185, 18.943], [7.875, 4.792, 22.321], [3.919, 6.539, 22.706], [5.284, 6.541, 21.231], [5.436, 1.218, 18.351], [3.918, 10.04, 22.712], [9.034, 0.385, 16.642], [2.756, 3.67, 18.271], [6.003, -0.158, 16.643], [9.121, 1.291, 20.739], [1.312, 6.294, 14.291], [1.153, 4.789, 20.938], [5.282, 10.041, 21.233], [0.529, 10.087, 16.499], [5.409, 4.664, 16.945], [4.825, 9.838, 19.072], [1.056, 4.455, 16.497], [3.867, 8.295, 20.75], [8.761, 5.117, 17.21], [1.591, 8.846, 18.005], [5.418, 1.396, 14.678], [7.493, 5.421, 14.769], [6.396, 8.292, 20.937], [5.285, 3.04, 21.23], [9.922, 8.187, 18.639], [10.052, 2.884, 18.91], [6.398, 1.289, 20.944], [7.842, -0.008, 13.951], [10.54, 6.541, 21.219], [3.35, 8.202, 18.74], [9.171, 6.544, 22.689], [6.728, 10.039, 22.755], [7.873, 8.292, 22.322], [9.124, 4.793, 20.736], [4.286, 4.89, 18.57], [1.474, 3.041, 22.757], [9.17, 10.044, 22.699], [3.87, 1.288, 20.75], [10.268, 7.913, 16.588], [2.469, 2.819, 16.566], [1.167, 1.39, 16.667], [7.876, 1.29, 22.326], [10.536, 10.044, 21.224], [3.918, 3.036, 22.706], [4.167, 10.052, 15.559], [8.792, 1.159, 18.573], [6.398, 4.792, 20.936], [6.729, 3.044, 22.752], [1.477, 6.538, 22.752], [6.645, 7.777, 16.073], [9.169, 3.042, 22.692], [7.211, 4.193, 16.368], [3.87, 4.787, 20.75], [7.321, 0.997, 15.553], [1.152, 1.292, 20.941], [6.73, 6.543, 22.75], [4.18, 8.498, 16.969], [4.422, 6.271, 13.815], [3.939, 1.38, 17.016], [8.096, 3.996, 13.106], [4.765, 8.958, 14.125], [8.456, 7.092, 16.224], [2.846, 6.354, 18.068], [1.379, 7.911, 9.69], [10.122, 6.803, 13.557], [3.859, 7.848, 12.682], [2.755, 5.006, 13.276], [1.916, 7.119, 16.183], [3.434, 3.269, 14.718], [7.198, 2.231, 17.412], [6.302, 7.299, 13.965], [10.466, 10.134, 14.447], [1.726, 9.988, 13.602], [5.194, 6.87, 19.031], [8.814, 8.071, 14.169]]}, "notes_on_the_results": {"known_limit": "Where our DFT code holds a lanthanide's 4f shell in the core, it uses pslibrary's PAW files with an added f projector. That projector was set by agreement with VASP, so a repeat in VASP isn't wholly independent. "}, "run_times": ["melt and quench of 2 cells with the learned potential PET-MAD, 64 runs (162 atoms): 2,444 to 7,464 s each on 4 vCPUs (AMD EPYC, Intel Xeon).", "r²SCAN relaxation in our DFT code, 128 runs (162 atoms): 111 to 1,557 s each on 16 vCPUs (AMD EPYC, Intel Xeon).", "HSE06 single point in our DFT code, 4 runs (162 atoms): 434 to 1,188 s each on 16 vCPUs (AMD EPYC, Intel Xeon)."]}